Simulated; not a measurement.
{"formula": "CaSbS2Br", "space_group": "C2/m", "property": "spin–orbit splittings at the band edges", "method": {"name": "r²SCAN with spin–orbit coupling", "program": "dft", "known_error": "In our tests on 11 semiconductors with no atom heavier than tellurium, r²SCAN's split-off energies were typically 5% under the measured ones (in Carrier and Wei, arXiv:cond-mat/0403409), while its gaps are usually too narrow, and its spin splittings have had only one test against measurement (Sakano et al., arXiv:1205.3005)."}, "notes": ["The bands, and so the gap, were made self-consistent with spin–orbit coupling, with no atom moved.", "The crystal has an inversion, which with time reversal keeps every level twofold, so no band's spins are split.", "Coordinates of k are in the reciprocal axes of the conventional cell.", "The remaining notes are on the crystal's structure and ground state.", "The gap in r²SCAN+rVV10 is typically 20 to 30% too narrow, by our tests."], "values": {"r²SCAN_gap_without_the_coupling_eV": 1.84, "r²SCAN_gap_with_the_coupling_eV": 1.8, "valence_top_at": "zone-boundary point k = (0, 0, 0.5)", "conduction_bottom_at": "zone-boundary point k = (1, 0, 0)", "valence_spin_splitting_meV": 0, "valence_spin_splitting_coefficient_α_eV_Å": 0, "conduction_spin_splitting_meV": 0, "conduction_spin_splitting_coefficient_α_eV_Å": 0}, "structure": {"cell": {"a": 13.323, "b": 3.979, "c": 10.029, "beta": 91}, "sites": [["Ca", "2a", 0, 0, 0], ["Ca", "2c", 0, 0, 0.5], ["Sb", "4i", 0.2854, 0, 0.1819], ["S", "4i", 0.0951, 0, 0.7562], ["S", "4i", 0.353, 0, 0.9529], ["Br", "4i", 0.3652, 0, 0.5893]], "relaxed_in": "r²SCAN+rVV10", "starting_structure": "a calculated one, made by putting other elements into a structure from the Materials Project or the Crystallography Open Database and relaxing it with the learned potential PET-OMat"}, "ground_state": {"method": "r²SCAN+rVV10", "program": "dft", "energy_above_hull_meV_per_atom": 8, "magnetic_order": "none"}, "notes_on_the_results": {"notes": ["Without the coupling, neither edge is a threefold level that lies clear of the other bands, so no split-off energy is given."]}, "run_times": {"this_property": ["r²SCAN single point, 2 runs (10 atoms): 7 s (40 k-points) and 21 s (160 k-points) on 4 vCPUs (Intel Xeon).", "r²SCAN single point with band energies, 2 runs (10 atoms, 40 k-points): 11 s (bands at 10 k-points) and 18 s (bands at 60 k-points) on 4 vCPUs (Intel Xeon).", "r²SCAN+SOC single point with band energies (10 atoms, 40 k-points, with a search for the band edges over many further k-points): 8 s on 16 vCPUs (AMD EPYC).", "Together these used 5.9 vCPU-minutes."]}}